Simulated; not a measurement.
{"formula": "InP", "space_group": "F-43m", "property": "point defect", "of": {"defect": "Na on In's site"}, "method": {"name": "HSE06 supercell at one k-point, with the atoms relaxed from where r²SCAN+rVV10 left them after a search in PBEsol, and corrected for its size, with r²SCAN+rVV10's changes of energy in a larger supercell of 128 atoms", "program": "VASP 6.6.1, with our DFT code for the band gap and the permittivities, our DFT code for the step to the valence-band top, and pydefect 0.10.1 for the correction", "known_error": "This sort of defect wasn't checked systematically, but donors' levels deeper than 0.1 eV were 0.3 eV from measured ones on average, and anion vacancies' 0.5 eV; it binds localised holes less deeply than our study in r²SCAN, by up to 2 eV in the widest gaps; those tests had no larger supercell and no relaxation in the hybrid. This method failed a later check on impurities of many sorts, though it would have passed without the cases in Ge. It missed 11 of 52 measured levels, and we allowed at most a fifth. With each missed one put at a band edge, it was off by 17% of the gap on average, and a guess of mid-gap by 24%. That leaves out 54 more, which it hadn't settled or hadn't been run for. Of the 33 in hosts other than Ge it missed 2, and was off by 9%, against that guess's 24%. Any check of this hybrid's levels against measurement, here or in the notes, used r²SCAN's step from the supercell's highest filled level to the valence-band top. None was repeated with the hybrid's own step, which is used here. That step is calculated in our DFT code, and is taken to be the same in VASP."}, "notes": ["Charges from 0 to −2 were calculated, in a supercell of 54 atoms whose images lie 12.5 Å apart. There, at one mean-value k-point, away from Γ, VASP relaxed ten defect structures with PBEsol, and then, with r²SCAN+rVV10, the best at each charge that the defect held. A relaxation stops, often at its first step in the second functional, once it is predicted to gain under 4 meV more in the first or 8 meV in the second, and that gain is counted. One that runs out of steps may have up to 50 meV left. The size correction (after Kumagai and Oba) uses a static permittivity of 12.5.", "Only the nearest neighbours are listed, so longer bonds may be left out."], "caution": "Some of these results are doubtful; see the notes after them.", "values": {"host_band_gap_eV": 1.42, "stable_charges": [0, -1, -2], "further_charges_may_be_stable": true, "transition_levels": [{"charges": "0/-1", "above_valence_band_eV": null, "below_conduction_band_eV": null}, {"charges": "-1/-2", "above_valence_band_eV": 0.55, "below_conduction_band_eV": 0.87}]}, "structure": {"cell": {"a": 5.886}, "sites": [["In", "4a", 0, 0, 0], ["P", "4c", 0.25, 0.25, 0.25]], "relaxed_in": "r²SCAN+rVV10", "starting_structure": "a measured one from the Crystallography Open Database"}, "ground_state": {"method": "r²SCAN+rVV10", "program": "our DFT code", "energy_above_hull_meV_per_atom": 0, "magnetic_order": "none"}, "notes_on_the_results": {"notes": ["VASP then relaxed the perfect cell and four of the defect's structures in HSE06, on the same lattice but without dispersion forces. The perfect cell's atoms hardly moved. The valence-band top is the perfect cell's highest level, moved by HSE06's own step from its k-point to the true top, and the gap of 1.4 eV is HSE06's by our DFT code. The step from the perfect cell's highest filled level to the valence-band top is 0.14 eV, by two HSE06 runs in our DFT code on r²SCAN+rVV10's structures: the perfect supercell at its one k-point, and the crystal's own cell on a k-mesh. Having only one k-point shifts that level, usually downwards through the exact exchange, and counting the step from it cancels that error.", "With r²SCAN+rVV10, VASP also relaxed the states that are stable or nearly so in a larger supercell, of 128 atoms whose images lie 16.6 Å apart, and corrected them likewise. That changed their energies by +0.11 eV at −1 and −0.05 eV at −2. HSE06 wasn't run in that cell, and its energies at those charges are given the same changes. A still larger cell might move a level by up to as much again, either way.", "As the Fermi level rises through the gap, the defect's charge goes from 0 to −1, then −2. (0/−1) isn't settled: at a charge of 0, a further hole may well be held like the one before it, but this method can't show by how much. (−1/−2) lies 0.55 eV above the valence-band top and 0.87 eV below the conduction-band bottom. It isn't known whether the defect can turn positive.", "Counting from the valence-band top, the study from r²SCAN+rVV10's energies, in the same gap, has (0/−1) not settled; (−1/−2) at 0.74 eV. That study's energy at a charge of −1 isn't plain r²SCAN's, whose self-interaction tends to spread a carrier. The trapped hole's energy is taken from its orbital, as calculated in the same structure without that carrier.", "At a charge of −2, it has 4 P at 2.58 Å, where In had 4 P at 2.55 Å. At a charge of −1, with one unpaired electron and 51% of the atoms' spin on one P, it has 4 P at 2.64 to 2.68 Å, where In had 4 P at 2.55 Å, and lies 0.3 Å off the site.", "The defect's own relaxation in HSE06 gained 0.01 eV at −1 and 0.00 eV at −2. With self-interaction taken out, the study in r²SCAN traps a hole 0.74 eV from the valence-band top, at a charge of −1. Methods can differ by half an eV or more on such a carrier, even on one structure.", "No figures are given for its capture of an electron at a charge of −1, since the larger supercell changed the energies of the two charges, but the atoms' relaxation between them was calculated only in the smaller one.", "These further numbers aren't settled. A state at a charge of 0 isn't counted, since a carrier is held only weakly or loosely, and a distortion that wasn't calculated might trap it. If it is counted, then by HSE06's own states, at 0, −1 and −2, (0/−1) lies 0.45 eV above the valence-band top. The energy of so spread a hole depends on the cell. At its one k-point, the perfect crystal's highest filled level lies 0.14 eV below the valence-band top, and the hole gains up to 0.10 eV by exchange with itself.", "The functionals r²SCAN+rVV10, HSE06 and DD-RSH-CAM agree that this defect can turn negative (an acceptor level), and that it is stable at a charge of 0, −1 and −2. A level counts here however deep it is, and needn't dope the crystal. Further charges may be stable in each. The one level that can be compared is (−1/−2): r²SCAN+rVV10, HSE06 and DD-RSH-CAM put it 52%, 39% and 48% of the way up their gaps, and differ by 13% of the gap. Levels that aren't settled in r²SCAN+rVV10, HSE06 or DD-RSH-CAM are left out of this comparison, and the functionals may differ more on those. These results aren't independent: each hybrid starts from r²SCAN+rVV10's structures and spins and tries no other charge, and r²SCAN+rVV10 takes HSE06's band edges. In this comparison HSE06's valence-band top rests on its own step from the supercell's k-point, and DD-RSH-CAM's on r²SCAN's, which can by itself part their levels.", "The remaining notes are on the crystal's structure and ground state.", "At its size, the gap in r²SCAN+rVV10 is typically 20 to 40% too narrow, by our tests, and can be under half the real one."]}, "run_times": {"this_property": ["Our DFT code, r²SCAN single point, 2 runs (2 atoms): 2 s (6×6×6 k-mesh) and 3 s (9×9×9 k-mesh) on 4 vCPUs (Intel Xeon).", "Our DFT code, r²SCAN single point with band energies, 3 runs (2 atoms): from 4 s (7×7×7 k-mesh, bands at 4 k-points) to 7 s (6×6×6 k-mesh, bands at 45 k-points) on 4 vCPUs, summing to 17 s.", "Our DFT code, HSE06 single point with band energies (2 atoms, 7×7×7 k-mesh, bands at 2 k-points): 11 s on 16 vCPUs (AMD EPYC).", "Our DFT code, r²SCAN DFPT Γ-point phonons, permittivity and Born charges with their ground state (2 atoms, 432 k-points, 2,000-point k-mesh for the density and further k-points of its own for the field's response): 14 s on 4 vCPUs (AMD EPYC).", "pydefect, finite-size charge corrections, 20 runs: 2 to 4 s each on 4 vCPUs, summing to 55 s.", "Our DFT code, HSE06 single point of the perfect supercell for the step to the valence-band top (54 atoms, 1 k-point): 23 s on 16 vCPUs (Intel Xeon).", "Our DFT code, HSE06 single point with band edges for the step to the valence-band top (2 atoms, 576 k-points): 11 s on 16 vCPUs (Intel Xeon).", "Its runs, timed or not, include those on the perfect crystal, and the semilocal search for the defect's structures."]}}